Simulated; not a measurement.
{"formula": "KSrAsCl6", "space_group": "P312", "property": "band gap", "method": {"name": "HSE06, without phonons or spin–orbit coupling, but for the values that name the coupling", "program": "dft"}, "notes": ["HSE06's band edges were sought on its k-mesh, at points where the ground state's bands lie at or near their edges, and where its own levels pointed to a narrower gap. So a place that symmetry doesn't fix is usually taken from those bands, and is only rough.", "The change that spin–orbit coupling makes to the gap is from HSE06 made self-consistent with it.", "Coordinates of k are in the reciprocal axes of the conventional cell."], "values": {"band_gap_eV": 4.46, "gap_type": "indirect", "valence_top_at": "A", "conduction_bottom_at": "near k = (0.33, 0.33, 0.24)", "least_direct_gap_eV": 4.53, "least_direct_gap_at": "near k = (0.33, 0.33, 0.24)", "band_gap_with_spin_orbit_eV": 4.35, "least_direct_gap_with_spin_orbit_eV": 4.42}, "structure": {"cell": {"a": 7.049, "c": 6.383}, "sites": [["K", "1a", 0, 0, 0], ["Sr", "1d", "1/3", "2/3", 0.5], ["As", "1f", "2/3", "1/3", 0.5], ["Cl", "6l", 0.3834, 0.0393, 0.7298]], "relaxed_in": "r²SCAN+rVV10", "starting_structure": "a calculated one from the Alexandria database"}, "ground_state": {"method": "r²SCAN+rVV10", "program": "dft", "energy_above_hull_meV_per_atom": 85, "band_gap_eV": 3.8, "magnetic_order": "none"}, "notes_on_the_results": {"on_the_method": {"known_error": "In our tests on ten ionic halides to which it gave 4 to 6 eV, HSE06 was 1.1 to 2.6 eV narrower than the measured band gap."}}, "run_times": {"this_property": ["HSE06 single point with band energies (9 atoms, 3×3×3 k-mesh, bands at 5 k-points): 23 s on 16 vCPUs (Intel Xeon).", "r²SCAN+SOC single point with band energies (9 atoms, 3×3×3 k-mesh, with a search for the band edges over many further k-points): 11 s on 16 vCPUs (Intel Xeon).", "HSE06+SOC single point with band energies (9 atoms, 3×3×3 k-mesh, bands at 2 k-points): 2.5 min on 16 vCPUs (Intel Xeon).", "r²SCAN single point, 2 runs (9 atoms): 11 s (4×4×4 k-mesh) and 27 s (150 k-points) on 4 vCPUs (Intel Xeon).", "r²SCAN single point with band energies, 3 runs (9 atoms, 4×4×4 k-mesh): from 12 s (bands at 49 k-points) to 26 s (bands at 17 k-points) on 4 vCPUs, summing to 58 s.", "Together these used 55 vCPU-minutes."]}}